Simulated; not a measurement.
{"formula": "InRhO3", "space_group": "Pnma", "property": "surface energy and band edges", "of": {"face": "(1 0 0)", "termination": "2 O, with InO at 0.71 Å beneath it as cut"}, "method": {"name": "r²SCAN on a slab, with HSE06 for the band edges that are marked so", "program": "dft", "known_error": "In our tests on ten faces, ionisation energies were on average 0.4 eV off in HSE06 and 0.8 in r²SCAN, and up to 1.1 and 1.7 too low (MgO), and seven faces' affinities 0.3 and 0.4 eV off on average, and up to 0.9 and 1.2; the surface energy is untested."}, "notes": ["The band edges are the crystal's own, and leave out the face's states in the gap.", "The cut breaks 14.8 In–O (2.17 to 2.37 Å) and 9.8 Rh–O (2.02 Å) bonds per nm², for the two new faces together.", "The slab is bare and stoichiometric. A learned potential (PET-OMat) chose its cut and starting positions, from which r²SCAN relaxed it, with its middle held. A reconstruction may have been missed.", "The remaining notes are on the crystal's structure and ground state.", "A real form can lie above another if it is made at high pressure or temperature. DFT can also misrank two forms, as r²SCAN puts rutile above anatase, and hcp Co above bcc.", "The gap of an oxide of Zn, Cd, In or tetravalent Sn in r²SCAN is often half the real one."], "caution": "The crystal's structure or ground state is in some doubt; see the notes after the results.", "values": {"surface_energy_J_per_m2": 1.72, "ionisation_energy_eV": 5.01, "electron_affinity_eV": 4.09, "ionisation_energy_hse06_eV": 5.8, "electron_affinity_hse06_eV": 3.6, "gap_at_face_eV": 0.44, "empty_surface_states_below_conduction_bottom_eV": 0.48, "tensile_surface_stress_averaged_over_directions_N_per_m": 2.2, "outer_atoms_move_out_from_slab_middle_A": {"O": -0.2}}, "structure": {"cell": {"a": 5.435, "b": 7.729, "c": 5.255}, "sites": [["In", "4c", 0.0646, 0.25, 0.4744], ["Rh", "4a", 0, 0, 0], ["O", "4c", 0.431, 0.25, 0.6374], ["O", "8d", 0.1983, 0.5775, 0.695]], "relaxed_in": "r²SCAN", "starting_structure": "a calculated one from the Materials Project", "slab": {"atoms": 60, "thickness_A": 16.3, "surface_cell": {"a": 5.25, "b": 7.73, "gamma": 90.0}}}, "ground_state": {"method": "r²SCAN", "program": "dft", "energy_above_hull_meV_per_atom": 47, "magnetic_order": "none"}, "notes_on_the_results": {"notes": ["The band edges in HSE06 rest on its gap for the crystal, of 2.19 eV. In our tests on eight semiconductors of Ru or Ir, HSE06's gaps were 0.3 eV wider than measured on average, and r²SCAN's were the nearer in six.", "The remaining notes are on the crystal's structure and ground state.", "Another structure of this formula, one from the Materials Project in space group P2_1/c, lies 30 meV per atom below the crystal."]}, "run_times": {"this_property": ["The learned potential PET-OMat, first guess at the structure, which DFT may not use (20 atoms): 8 s on 4 vCPUs (Intel Xeon).", "The learned potential PET-OMat, screening and relaxations of candidate slabs, 3 runs (at most 128 atoms): from 2.1 min (1 face) to 13 min (13 faces) on 16 vCPUs (AMD EPYC), summing to 17 min.", "r²SCAN single point, 10 runs: from 19 s (40 atoms, 16 k-points, cell with vacuum) to 2.8 min (60 atoms, 110 k-points, cell with vacuum) on 16 vCPUs (AMD EPYC), summing to 11 min.", "r²SCAN single point, 5 runs: from 23 s (20 atoms, 168 k-points) to 45 s (40 atoms, 12 k-points, cell with vacuum) on 4 vCPUs (AMD EPYC), summing to 2.6 min.", "r²SCAN relaxation in a fixed cell, 7 runs (cell with vacuum): from 24 s (40 atoms, 15 k-points, 6 steps) to 2.1 min (60 atoms, 49 k-points, 7 steps) on 16 vCPUs (AMD EPYC), summing to 6.4 min.", "HSE06 single point with band energies (20 atoms, 64 k-points, bands at 2 k-points): 25 s on 16 vCPUs (AMD EPYC).", "r²SCAN single point with band energies, 2 runs (20 atoms, bands at 1 k-point): 18 s (64 k-points) and 23 s (96 k-points) on 4 vCPUs (AMD EPYC).", "r²SCAN single point with band energies, 2 runs (60 atoms, 24 k-points, bands at 22 k-points, cell with vacuum): 63 to 73 s each on 16 vCPUs (AMD EPYC).", "HSE06 single point, 3 runs (40 atoms, cell with vacuum): from 87 s (9 k-points) to 2.0 min (16 k-points) on 16 vCPUs (AMD EPYC), summing to 5.2 min.", "Together these used 11 vCPU-hours.", "These runs were for 3 cuts of its faces together."]}}